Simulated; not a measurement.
{"series": "abstraction by a radical, as the face changes (reaction: H(g) + H* → H₂(g); crystal: 4H-SiC; cover of the other sites: H)", "what_changes": "the face", "about": "These values are gathered from the members' own records, and the series may have further members that aren't given here. A pair of members is compared in the methods that have both. The methods disagree on it if two put it in opposite orders, each by more than any stated margin, and it's otherwise too close to tell if one is within that margin. Signs are counted likewise. A percentage is null where the mean size is within the margin. Agreement between methods doesn't show that they're right.", "quantities": [{"quantity": "the barrier from the lowest earlier minimum on the surface to the saddle, in eV", "methods_and_checks": ["Plane-wave PAW DFT on slabs in the DFT code, with no zero-point terms. A learned potential proposed the structures, r²SCAN+rVV10 converged them, and any other method is a single point on those. This sort of step missed our check against measurements. Against 3 measured activation energies for an H atom to take hydrogen from silicon or diamond, with zero-point terms added and the lowest of our mechanisms for each, r²SCAN+rVV10 was off by 0.15 eV on average (131% of their mean size), and too low in each. Most of that error is diamond's, as silicon has almost no barrier. RPBE has no dispersion term, so can put a state that dispersion binds, as it does a large adsorbed molecule, far too high. The methods' agreement is therefore also counted without it. A value “on a cluster” is a hybrid's on the slab, corrected to the named method on a cluster that is cut from it, and so isn't independent of that hybrid's."], "members": [{"member": "(000-1) with bilayer steps, at a surface Si atom at a step's edge", "note": "A path with no barrier was found."}, {"member": "(000-1), at a surface C atom", "r²SCAN+rVV10": 0.07, "CCSD(T) on a cluster": 0.26, "HSE06-D3(BJ)": 0.13, "rev-vdW-DF2": 0.0, "RPBE": 0.03}, {"member": "(0001) with bilayer steps, at a surface C atom at a step's edge", "r²SCAN+rVV10": 0.2, "CCSD(T) on a cluster": 0.4, "HSE06-D3(BJ)": 0.3, "rev-vdW-DF2": 0.11, "RPBE": 0.17, "ωB97M-V": 0.38}, {"member": "(0001), at a surface Si atom", "note": "A path with no barrier was found."}, {"member": "(11-20), at a surface Si atom", "note": "A path with no barrier was found."}]}, {"quantity": "the largest rise on the whole way from the reactants to the products, any desorption included, in eV", "methods_and_checks": ["Plane-wave PAW DFT on slabs in the DFT code, with no zero-point terms. A learned potential proposed the structures, r²SCAN+rVV10 converged them, and any other method is a single point on those. This sort of step missed our check against measurements. Against 3 measured activation energies for an H atom to take hydrogen from silicon or diamond, with zero-point terms added and the lowest of our mechanisms for each, r²SCAN+rVV10 was off by 0.15 eV on average (131% of their mean size), and too low in each. Most of that error is diamond's, as silicon has almost no barrier. RPBE has no dispersion term, so can put a state that dispersion binds, as it does a large adsorbed molecule, far too high. The methods' agreement is therefore also counted without it. A value “on a cluster” is a hybrid's on the slab, corrected to the named method on a cluster that is cut from it, and so isn't independent of that hybrid's."], "members": [{"member": "(000-1) with bilayer steps, at a surface Si atom at a step's edge", "note": "No saddle was found. Its radical was aimed by rule.", "r²SCAN+rVV10": 0.06, "CCSD(T) on a cluster": 0.08, "HSE06-D3(BJ)": 0.09, "rev-vdW-DF2": 0.07, "RPBE": 0.0, "ωB97M-V": 0.07}, {"member": "(000-1), at a surface C atom", "r²SCAN+rVV10": 0.07, "CCSD(T) on a cluster": 0.3, "HSE06-D3(BJ)": 0.15, "rev-vdW-DF2": 0.08, "RPBE": 0.11, "ωB97M-V": 0.31}, {"member": "(0001) with bilayer steps, at a surface C atom at a step's edge", "r²SCAN+rVV10": 0.2, "CCSD(T) on a cluster": 0.41, "HSE06-D3(BJ)": 0.3, "rev-vdW-DF2": 0.11, "RPBE": 0.26, "ωB97M-V": 0.42}, {"member": "(0001), at a surface Si atom", "note": "No saddle was found.", "r²SCAN+rVV10": 0.03, "CCSD(T) on a cluster": 0.05, "HSE06-D3(BJ)": 0.05, "rev-vdW-DF2": 0.04, "RPBE": 0.07, "ωB97M-V": 0.06}, {"member": "(11-20), at a surface Si atom", "note": "No saddle was found.", "r²SCAN+rVV10": 0.05, "CCSD(T) on a cluster": 0.08, "HSE06-D3(BJ)": 0.08, "rev-vdW-DF2": 0.07, "RPBE": 0.0, "ωB97M-V": 0.07}], "agreement": {"margin": 0.03, "all methods but CCSD(T) on a cluster and RPBE": {"on_each_member's_sign": {"agree": 4, "disagree": 0, "too_close_to_tell": 1}, "on_each_pair's_order": {"agree": 4, "disagree": 0, "too_close_to_tell": 6}}, "all methods": {"on_each_member's_sign": {"agree": 2, "disagree": 0, "too_close_to_tell": 3}, "on_each_pair's_order": {"agree": 4, "disagree": 1, "too_close_to_tell": 5}}, "HSE06-D3(BJ) against r²SCAN+rVV10": {"on_each_member's_sign": {"agree": 4, "disagree": 0, "too_close_to_tell": 1}, "on_each_pair's_order": {"agree": 5, "disagree": 0, "too_close_to_tell": 5}, "mean_difference": 0.052, "mean_absolute_difference_as_percent_of_the_mean_size": 63.4, "mean_absolute_difference_in_changes_between_members_as_percent_of_their_mean_size": 58.3}, "rev-vdW-DF2 against r²SCAN+rVV10": {"on_each_member's_sign": {"agree": 4, "disagree": 0, "too_close_to_tell": 1}, "on_each_pair's_order": {"agree": 4, "disagree": 0, "too_close_to_tell": 6}, "mean_difference": -0.008, "mean_absolute_difference_as_percent_of_the_mean_size": 34.1, "mean_absolute_difference_in_changes_between_members_as_percent_of_their_mean_size": 61.1}, "ωB97M-V against r²SCAN+rVV10": {"on_each_member's_sign": {"agree": 4, "disagree": 0, "too_close_to_tell": 1}, "on_each_pair's_order": {"agree": 5, "disagree": 0, "too_close_to_tell": 5}, "mean_difference": 0.104, "mean_absolute_difference_as_percent_of_the_mean_size": 126.8, "mean_absolute_difference_in_changes_between_members_as_percent_of_their_mean_size": 183.3}, "CCSD(T) on a cluster against r²SCAN+rVV10": {"on_each_member's_sign": {"agree": 4, "disagree": 0, "too_close_to_tell": 1}, "on_each_pair's_order": {"agree": 5, "disagree": 0, "too_close_to_tell": 5}, "mean_difference": 0.102, "mean_absolute_difference_as_percent_of_the_mean_size": 124.4, "mean_absolute_difference_in_changes_between_members_as_percent_of_their_mean_size": 169.4}, "RPBE against r²SCAN+rVV10": {"on_each_member's_sign": {"agree": 2, "disagree": 0, "too_close_to_tell": 3}, "on_each_pair's_order": {"agree": 5, "disagree": 0, "too_close_to_tell": 5}, "mean_difference": 0.006, "mean_absolute_difference_as_percent_of_the_mean_size": 61.0, "mean_absolute_difference_in_changes_between_members_as_percent_of_their_mean_size": 91.7}}}, {"quantity": "the saddle's energy from the gas, in eV", "methods_and_checks": ["Plane-wave PAW DFT on slabs in the DFT code, with no zero-point terms. A learned potential proposed the structures, r²SCAN+rVV10 converged them, and any other method is a single point on those. This sort of step missed our check against measurements. Against 3 measured activation energies for an H atom to take hydrogen from silicon or diamond, with zero-point terms added and the lowest of our mechanisms for each, r²SCAN+rVV10 was off by 0.15 eV on average (131% of their mean size), and too low in each. Most of that error is diamond's, as silicon has almost no barrier. RPBE has no dispersion term, so can put a state that dispersion binds, as it does a large adsorbed molecule, far too high. The methods' agreement is therefore also counted without it. A value “on a cluster” is a hybrid's on the slab, corrected to the named method on a cluster that is cut from it, and so isn't independent of that hybrid's."], "members": [{"member": "(000-1) with bilayer steps, at a surface Si atom at a step's edge", "note": "A path with no barrier was found."}, {"member": "(000-1), at a surface C atom", "r²SCAN+rVV10": -0.01, "CCSD(T) on a cluster": 0.3, "HSE06-D3(BJ)": 0.15, "rev-vdW-DF2": -0.1, "RPBE": 0.11, "ωB97M-V": 0.31}, {"member": "(0001) with bilayer steps, at a surface C atom at a step's edge", "r²SCAN+rVV10": 0.11, "CCSD(T) on a cluster": 0.41, "HSE06-D3(BJ)": 0.26, "rev-vdW-DF2": 0.01, "RPBE": 0.26, "ωB97M-V": 0.42}, {"member": "(0001), at a surface Si atom", "note": "A path with no barrier was found."}, {"member": "(11-20), at a surface Si atom", "note": "A path with no barrier was found."}], "agreement": {"margin": 0.03, "all methods but CCSD(T) on a cluster and RPBE": {"on_each_member's_sign": {"agree": 0, "disagree": 1, "too_close_to_tell": 1}, "on_each_pair's_order": {"agree": 1, "disagree": 0}}, "all methods": {"on_each_member's_sign": {"agree": 0, "disagree": 1, "too_close_to_tell": 1}, "on_each_pair's_order": {"agree": 1, "disagree": 0}}, "HSE06-D3(BJ) against r²SCAN+rVV10": {"on_each_member's_sign": {"agree": 1, "disagree": 0, "too_close_to_tell": 1}, "on_each_pair's_order": {"agree": 1, "disagree": 0}, "mean_difference": 0.155, "mean_absolute_difference_as_percent_of_the_mean_size": 258.3, "mean_absolute_difference_in_changes_between_members_as_percent_of_their_mean_size": 8.3}, "rev-vdW-DF2 against r²SCAN+rVV10": {"on_each_member's_sign": {"agree": 0, "disagree": 0, "too_close_to_tell": 2}, "on_each_pair's_order": {"agree": 1, "disagree": 0}, "mean_difference": -0.095, "mean_absolute_difference_as_percent_of_the_mean_size": 158.3, "mean_absolute_difference_in_changes_between_members_as_percent_of_their_mean_size": 8.3}, "ωB97M-V against r²SCAN+rVV10": {"on_each_member's_sign": {"agree": 1, "disagree": 0, "too_close_to_tell": 1}, "on_each_pair's_order": {"agree": 1, "disagree": 0}, "mean_difference": 0.315, "mean_absolute_difference_as_percent_of_the_mean_size": 525.0, "mean_absolute_difference_in_changes_between_members_as_percent_of_their_mean_size": 8.3}, "CCSD(T) on a cluster against r²SCAN+rVV10": {"on_each_member's_sign": {"agree": 1, "disagree": 0, "too_close_to_tell": 1}, "on_each_pair's_order": {"agree": 1, "disagree": 0}, "mean_difference": 0.305, "mean_absolute_difference_as_percent_of_the_mean_size": 508.3, "mean_absolute_difference_in_changes_between_members_as_percent_of_their_mean_size": 8.3}, "RPBE against r²SCAN+rVV10": {"on_each_member's_sign": {"agree": 1, "disagree": 0, "too_close_to_tell": 1}, "on_each_pair's_order": {"agree": 1, "disagree": 0}, "mean_difference": 0.135, "mean_absolute_difference_as_percent_of_the_mean_size": 225.0, "mean_absolute_difference_in_changes_between_members_as_percent_of_their_mean_size": 25.0}}}, {"quantity": "the reaction energy, in eV", "methods_and_checks": ["Plane-wave PAW DFT on slabs in the DFT code, with no zero-point terms. A learned potential proposed the structures, r²SCAN+rVV10 converged them, and any other method is a single point on those. This sort of step missed our check against measurements. Against 3 measured activation energies for an H atom to take hydrogen from silicon or diamond, with zero-point terms added and the lowest of our mechanisms for each, r²SCAN+rVV10 was off by 0.15 eV on average (131% of their mean size), and too low in each. Most of that error is diamond's, as silicon has almost no barrier. RPBE has no dispersion term, so can put a state that dispersion binds, as it does a large adsorbed molecule, far too high. The methods' agreement is therefore also counted without it. A value “on a cluster” is a hybrid's on the slab, corrected to the named method on a cluster that is cut from it, and so isn't independent of that hybrid's."], "members": [{"member": "(000-1) with bilayer steps, at a surface Si atom at a step's edge", "note": "Its radical was aimed by rule.", "r²SCAN+rVV10": -0.77, "CCSD(T) on a cluster": -0.62, "HSE06-D3(BJ)": -0.61, "rev-vdW-DF2": -0.89, "RPBE": -0.89, "ωB97M-V": -0.54}, {"member": "(000-1), at a surface C atom", "r²SCAN+rVV10": -0.27, "CCSD(T) on a cluster": -0.08, "HSE06-D3(BJ)": -0.07, "rev-vdW-DF2": -0.34, "RPBE": -0.33, "ωB97M-V": -0.04}, {"member": "(0001) with bilayer steps, at a surface C atom at a step's edge", "r²SCAN+rVV10": -0.25, "CCSD(T) on a cluster": -0.07, "HSE06-D3(BJ)": -0.04, "rev-vdW-DF2": -0.33, "RPBE": -0.32, "ωB97M-V": -0.03}, {"member": "(0001), at a surface Si atom", "r²SCAN+rVV10": -0.75, "CCSD(T) on a cluster": -0.61, "HSE06-D3(BJ)": -0.58, "rev-vdW-DF2": -0.87, "RPBE": -0.87, "ωB97M-V": -0.53}, {"member": "(11-20), at a surface Si atom", "r²SCAN+rVV10": -0.76, "CCSD(T) on a cluster": -0.62, "HSE06-D3(BJ)": -0.59, "rev-vdW-DF2": -0.88, "RPBE": -0.88, "ωB97M-V": -0.53}], "agreement": {"margin": 0.03, "all methods but CCSD(T) on a cluster and RPBE": {"on_each_member's_sign": {"agree": 4, "disagree": 0, "too_close_to_tell": 1}, "on_each_pair's_order": {"agree": 6, "disagree": 0, "too_close_to_tell": 4}}, "all methods": {"on_each_member's_sign": {"agree": 4, "disagree": 0, "too_close_to_tell": 1}, "on_each_pair's_order": {"agree": 6, "disagree": 0, "too_close_to_tell": 4}}, "HSE06-D3(BJ) against r²SCAN+rVV10": {"on_each_member's_sign": {"agree": 5, "disagree": 0}, "on_each_pair's_order": {"agree": 6, "disagree": 0, "too_close_to_tell": 4}, "mean_difference": 0.182, "mean_absolute_difference_as_percent_of_the_mean_size": 32.5, "mean_absolute_difference_in_changes_between_members_as_percent_of_their_mean_size": 8.5}, "rev-vdW-DF2 against r²SCAN+rVV10": {"on_each_member's_sign": {"agree": 5, "disagree": 0}, "on_each_pair's_order": {"agree": 6, "disagree": 0, "too_close_to_tell": 4}, "mean_difference": -0.102, "mean_absolute_difference_as_percent_of_the_mean_size": 18.2, "mean_absolute_difference_in_changes_between_members_as_percent_of_their_mean_size": 9.2}, "ωB97M-V against r²SCAN+rVV10": {"on_each_member's_sign": {"agree": 4, "disagree": 0, "too_close_to_tell": 1}, "on_each_pair's_order": {"agree": 6, "disagree": 0, "too_close_to_tell": 4}, "mean_difference": 0.226, "mean_absolute_difference_as_percent_of_the_mean_size": 40.4, "mean_absolute_difference_in_changes_between_members_as_percent_of_their_mean_size": 2.0}, "CCSD(T) on a cluster against r²SCAN+rVV10": {"on_each_member's_sign": {"agree": 5, "disagree": 0}, "on_each_pair's_order": {"agree": 6, "disagree": 0, "too_close_to_tell": 4}, "mean_difference": 0.16, "mean_absolute_difference_as_percent_of_the_mean_size": 28.6, "mean_absolute_difference_in_changes_between_members_as_percent_of_their_mean_size": 9.2}, "RPBE against r²SCAN+rVV10": {"on_each_member's_sign": {"agree": 5, "disagree": 0}, "on_each_pair's_order": {"agree": 6, "disagree": 0, "too_close_to_tell": 4}, "mean_difference": -0.098, "mean_absolute_difference_as_percent_of_the_mean_size": 17.5, "mean_absolute_difference_in_changes_between_members_as_percent_of_their_mean_size": 11.1}}}, {"quantity": "the adsorption energy, in eV", "methods_and_checks": ["Plane-wave PAW DFT on slabs in the DFT code, with no zero-point terms. A learned potential proposed the structures, r²SCAN+rVV10 converged them, and any other method is a single point on those. This sort of step missed our check against measurements. Against 3 measured activation energies for an H atom to take hydrogen from silicon or diamond, with zero-point terms added and the lowest of our mechanisms for each, r²SCAN+rVV10 was off by 0.15 eV on average (131% of their mean size), and too low in each. Most of that error is diamond's, as silicon has almost no barrier. RPBE has no dispersion term, so can put a state that dispersion binds, as it does a large adsorbed molecule, far too high. The methods' agreement is therefore also counted without it. A value “on a cluster” is a hybrid's on the slab, corrected to the named method on a cluster that is cut from it, and so isn't independent of that hybrid's."], "members": [{"member": "(000-1), at a surface C atom", "r²SCAN+rVV10": -0.08, "CCSD(T) on a cluster": 0.04, "HSE06-D3(BJ)": 0.01, "rev-vdW-DF2": -0.1, "RPBE": 0.08, "ωB97M-V": 0.09}, {"member": "(0001) with bilayer steps, at a surface C atom at a step's edge", "r²SCAN+rVV10": -0.09, "CCSD(T) on a cluster": 0.01, "HSE06-D3(BJ)": -0.04, "rev-vdW-DF2": -0.1, "RPBE": 0.08, "ωB97M-V": 0.03}, {"member": "(0001), at a surface Si atom", "r²SCAN+rVV10": -0.06, "CCSD(T) on a cluster": 0.02, "HSE06-D3(BJ)": -0.01, "rev-vdW-DF2": -0.07, "RPBE": 0.07, "ωB97M-V": 0.06}], "agreement": {"margin": 0.03, "all methods but CCSD(T) on a cluster and RPBE": {"on_each_member's_sign": {"agree": 0, "disagree": 2, "too_close_to_tell": 1}, "on_each_pair's_order": {"agree": 0, "disagree": 0, "too_close_to_tell": 3}}, "all methods": {"on_each_member's_sign": {"agree": 0, "disagree": 3}, "on_each_pair's_order": {"agree": 0, "disagree": 0, "too_close_to_tell": 3}}, "HSE06-D3(BJ) against r²SCAN+rVV10": {"on_each_member's_sign": {"agree": 1, "disagree": 0, "too_close_to_tell": 2}, "on_each_pair's_order": {"agree": 0, "disagree": 0, "too_close_to_tell": 3}, "mean_difference": 0.0633, "mean_absolute_difference_as_percent_of_the_mean_size": 82.6, "mean_absolute_difference_in_changes_between_members_as_percent_of_their_mean_size": null}, "rev-vdW-DF2 against r²SCAN+rVV10": {"on_each_member's_sign": {"agree": 3, "disagree": 0}, "on_each_pair's_order": {"agree": 0, "disagree": 0, "too_close_to_tell": 3}, "mean_difference": -0.0133, "mean_absolute_difference_as_percent_of_the_mean_size": 17.4, "mean_absolute_difference_in_changes_between_members_as_percent_of_their_mean_size": null}, "ωB97M-V against r²SCAN+rVV10": {"on_each_member's_sign": {"agree": 0, "disagree": 2, "too_close_to_tell": 1}, "on_each_pair's_order": {"agree": 0, "disagree": 0, "too_close_to_tell": 3}, "mean_difference": 0.137, "mean_absolute_difference_as_percent_of_the_mean_size": 178.3, "mean_absolute_difference_in_changes_between_members_as_percent_of_their_mean_size": null}, "CCSD(T) on a cluster against r²SCAN+rVV10": {"on_each_member's_sign": {"agree": 0, "disagree": 1, "too_close_to_tell": 2}, "on_each_pair's_order": {"agree": 0, "disagree": 0, "too_close_to_tell": 3}, "mean_difference": 0.1, "mean_absolute_difference_as_percent_of_the_mean_size": 130.4, "mean_absolute_difference_in_changes_between_members_as_percent_of_their_mean_size": null}, "RPBE against r²SCAN+rVV10": {"on_each_member's_sign": {"agree": 0, "disagree": 3}, "on_each_pair's_order": {"agree": 0, "disagree": 0, "too_close_to_tell": 3}, "mean_difference": 0.153, "mean_absolute_difference_as_percent_of_the_mean_size": 200.0, "mean_absolute_difference_in_changes_between_members_as_percent_of_their_mean_size": null}}}]}